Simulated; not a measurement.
{"formula": "SrNbF6", "space_group": "R-3m", "property": "a calculation that gave no result", "of": {"calculation": "the phonons' Boltzmann equation", "settings": {"functional": "r2SCAN", "temperature": 300, "grain": 100}}, "method": {"name": "the phonons' Boltzmann equation, for the crystal as relaxed in r²SCAN", "program": "dft"}, "notes": ["The remaining notes are on the crystal's structure and ground state.", "r²SCAN can choose the wrong magnetic order, or give one to a crystal that really has none."], "caution": "Some of these results are doubtful; see the notes after them.", "structure": {"cell": {"a": 6.337, "c": 14.621}, "sites": [["Sr", "3a", 0, 0, 0], ["Nb", "3b", 0, 0, 0.5], ["F", "18h", 0.1524, 0.8476, 0.5728]], "relaxed_in": "r²SCAN", "starting_structure": "a calculated one, made by putting other elements into a structure from the Materials Project or the Crystallography Open Database and relaxing it with the learned potential PET-OMat"}, "ground_state": {"method": "r²SCAN", "program": "dft", "energy_above_hull_meV_per_atom": 62, "magnetic_order": "ferromagnetic", "kind_of_order_is_decided_in_this_method": false}, "notes_on_the_results": {"notes": ["The conductivity isn't settled, since the fitted force constants miss the harmonic forces by 9.8%, where the limit is 5%. That is a failure of the fit, which in a magnet or a metal can come of the electrons changing their state as the atoms move.", "The remaining notes are on the crystal's structure and ground state.", "The crystal's relaxation began in space group R-3 with 8 atoms in the primitive cell, and ended within 0.03 Å of the higher symmetry of space group R-3m.", "The magnetic order is undecided, since the lowest states are too close to rank with confidence.", "The gap depends on the order: in r²SCAN and on the same k-points, another state, with opposed spins and no net moment, has a gap that is 0.07 eV wider.", "Without a U, the gap in r²SCAN of a compound with moments on an open d shell can be several times too narrow."]}, "run_times": {"this_calculation": ["Drawing of randomly displaced supercells: 1 s on 4 vCPUs (AMD EPYC).", "r²SCAN single point, 112 runs (spin-polarised): from 11 s (24 atoms, 12 k-points) to 61 s (40 atoms, 24 k-points) on 16 vCPUs (AMD EPYC), summing to 46 min.", "PBEsol+U single point, 4 runs (8 atoms, spin-polarised): from 5 s (3×3×3 k-mesh, light settings) to 7 s (4×4×4 k-mesh) on 4 vCPUs (AMD EPYC), summing to 24 s.", "PBEsol+U search for the lowest filling of the orbitals, 2 runs (8 atoms, 16 k-points, spin-polarised, light settings): 3 to 9 s each on 4 vCPUs (AMD EPYC).", "PBEsol+U relaxation (8 atoms, 4×4×4 k-mesh, spin-polarised, 8 steps): 16 s on 4 vCPUs (AMD EPYC).", "PBEsol+U relaxation (8 atoms, 6×6×6 k-mesh, spin-polarised, 2 steps): 7 s on 16 vCPUs (AMD EPYC).", "PBEsol+U single point with band energies, 2 runs (8 atoms, 6×6×6 k-mesh, spin-polarised): 17 s (bands at 44 k-points) and 20 s (bands at 81 k-points) on 4 vCPUs (AMD EPYC).", "PBEsol+U DFPT permittivity and Born charges with their ground state (8 atoms, 98 k-points, further k-points of its own for the field's response, spin-polarised): 26 s on 16 vCPUs (AMD EPYC).", "phono3py, harmonic phonons, after a fit of force constants to given forces (8 atoms, 1,215 q-points): 21 s on 16 vCPUs (AMD EPYC).", "Together these used 13 vCPU-hours."]}}